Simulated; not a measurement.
{"material": "amorphous Si₁O₀.₈N₀.₈ on monolayer WSe₂", "family": "amorphous insulators on monolayer channels", "design": {"channel": "WSe2", "host": "Si", "guest": null, "share": 0.2, "nitrogen": 0.5}, "what": "one periodic stack of amorphous Si₁O₀.₈N₀.₈ and monolayer WSe₂, with two interfaces", "formula": "W12H8N48O48Se24Si58", "method": "A stack is periodic, with one perfect trigonal prismatic sheet of 12 formula units between the two faces of a film of the insulator. The film was melted and quenched alone by the learned potential PET-MAD, with every mass set to 25 u, and four hydrogens on each face, which extra anions balance (two H₂O in an oxide). Restraints kept it within 21 Å, the anions apart, and each hydrogen on an anion near its face. That potential, with D3's dispersion, laid the sheet on the film and set the stack's height. Then r²SCAN+rVV10 relaxed its atoms for up to about eight steps at Γ, and r²SCAN at one other k-point lined up the sheet and the film's middle by the potentials at their atoms. The insulator's edges are medians over 5 cells of the glass alone, which PET-MAD quenched and r²SCAN relaxed. They are from PBE0 with 1/ε∞ of exact exchange, in one snapshot of PET-MAD's zero-point and 300 K vibrations. The sheet is cut from the 2H crystal, as r²SCAN+rVV10 relaxes that. Its edges are the free sheet's in HSE06, each moved as spin–orbit coupling moves r²SCAN's. The code is our DFT code, but for the crystal, the spin–orbit shifts and the glass's ε∞, which are VASP's.", "check_against_measurements": {"summary": "This method failed its check, against 20 barriers for holes by photoemission on MoS₂ and WS₂ of one or more layers. A change of insulator was 1.31 eV off (root mean square), where 0.5 was allowed and predicting no change gives 1.28. The values were 1.0 eV off, and the worst, one each of TiO₂ and ZnO, 2.5 eV. Three changes of channel on silica were 0.95 eV off, against 0.57. Six conduction edges by internal photoemission were from 0.4 eV too low to 1.4 eV too high. These figures are from before hydrogen was tethered to the anions in the melt. The channel's gap, which the barrier for electrons subtracts, is unchecked, as are the density, the permittivity and the bonds.", "properties": {}}, "caveats": ["The barriers rest on the dipoles of the film's faces, which the potential and the assumed amount of hydrogen set, and the standard errors leave that out. The potential feels no long-range field, and nothing keeps a film unpolarised. So a stack's barriers are for the film's middle, between faces whose own can differ by 2 eV. An insulator that is grown on a sheet may meet it quite differently, and its screening of the sheet's gap isn't included.", "A stack has a gap if r²SCAN gives it over 0.3 eV at its one k-point. The others are averaged in, and the mean is unsound if they are the majority.", "By our own rule, a cell is partly crystallised if its cations' strongest Bragg peak is over half a perfect crystal's. Glassy ones have 0.15 to 0.4 of it, and some lie between.", "The hybrid's gaps of these glasses can miss those of real films by about 2 eV either way. Silica's is 9.9 eV against a measured 8.9 (Afanas'ev and Stesmans, 2000).", "The quick quench leaves defects in some films, such as molecules of water, or silicon with under four anions."], "against_photoemission": "This very pair wasn't compared. In the check's SiO₂ on multilayer WSe₂, the insulator's conduction edge over the channel's valence edge is 0.41 eV below one group's measured value. Nitrogen moves the valence edge, and this design may miss by another amount.", "this_stack": {"electron_barrier_ev": 2.816, "hole_barrier_ev": 1.849, "r2scan_gap_at_one_k_point_ev": 0.027}, "mean_of_all_stacks": {"electron_barrier_ev": 1.85, "hole_barrier_ev": 2.815, "percent_with_a_gap": 50.0}, "partly_crystallised": false, "strongest_bragg_peak_of_the_cations": 0.175, "closest_pair_across_without_hydrogen": {"atoms": "Se–O", "angstrom": 3.09}, "hydrogens_on_no_anion": 0, "oxygens_with_two_or_more_hydrogens": 0, "silicons_with_under_four_anions": 2, "quench_ps": 13.8, "structure_from_learned_potential": {"lattice_angstrom": [[11.424, 0.0, 0.0], [-5.712, 9.894, 0.0], [0.0, 0.0, 27.517]], "sites_fractional": [["W", 0.1694, 0.6796, 0.0605], ["Se", 0.8362, 0.3469, 0.0005], ["Se", 0.8354, 0.3458, 0.1212], ["W", 0.3353, 0.0124, 0.0602], ["Se", 0.0015, 0.6806, 0.0013], ["Se", 0.0031, 0.6805, 0.1207], ["W", 0.1678, 0.1786, 0.0602], ["Se", 0.8356, 0.846, 0.0001], ["Se", 0.835, 0.8462, 0.1214], ["W", 0.3348, 0.5124, 0.0602], ["Se", 0.0018, 0.1794, 0.9998], ["Se", 0.002, 0.1791, 0.1211], ["W", 0.5016, 0.8458, 0.0602], ["Se", 0.1681, 0.5125, 1.0], ["Se", 0.1691, 0.5129, 0.121], ["W", 0.502, 0.3457, 0.0602], ["Se", 0.1684, 0.0122, 0.9998], ["Se", 0.1696, 0.0136, 0.121], ["W", 0.669, 0.6795, 0.0606], ["Se", 0.3352, 0.3457, 0.9999], ["Se", 0.3345, 0.345, 0.1201], ["W", 0.8359, 0.0125, 0.0606], ["Se", 0.5021, 0.6788, 0.0], ["Se", 0.5017, 0.6794, 0.1205], ["W", 0.6689, 0.1794, 0.0606], ["Se", 0.3351, 0.8454, 0.9996], ["Se", 0.3359, 0.8464, 0.1207], ["W", 0.8353, 0.5128, 0.0609], ["Se", 0.5022, 0.1789, 1.0], ["Se", 0.5018, 0.1792, 0.1207], ["W", 0.002, 0.8475, 0.061], ["Se", 0.6691, 0.5126, 0.0001], ["Se", 0.6684, 0.5121, 0.1207], ["W", 0.0024, 0.3459, 0.0607], ["Se", 0.669, 0.0122, 0.0003], ["Se", 0.6684, 0.0123, 0.1208], ["N", 0.7734, 0.8537, 0.7059], ["Si", 0.4559, 0.3733, 0.5063], ["O", 0.4404, 0.5037, 0.4124], ["O", 0.3081, 0.4459, 0.8333], ["O", 0.8339, 0.4889, 0.4376], ["O", 0.1231, 0.9179, 0.2569], ["Si", 0.8154, 0.3405, 0.4348], ["N", 0.756, 0.2545, 0.8054], ["O", 0.5793, 0.5097, 0.8199], ["N", 0.2549, 0.4171, 0.7372], ["Si", 0.5793, 0.615, 0.4397], ["Si", 0.5481, 0.3664, 0.7994], ["Si", 0.4889, 0.9732, 0.7165], ["N", 0.3915, 0.2908, 0.7765], ["Si", 0.3033, 0.0145, 0.6565], ["Si", 0.2328, 0.7357, 0.7607], ["Si", 0.8366, 0.4376, 0.6563], ["O", 0.9606, 0.6378, 0.2338], ["Si", 0.8061, 0.3977, 0.5706], ["N", 0.9621, 0.2105, 0.848], ["Si", 0.3203, 0.9388, 0.8092], ["O", 0.1566, 0.1586, 0.2906], ["O", 0.0497, 0.5128, 0.3781], ["N", 0.4371, 0.8924, 0.4745], ["N", 0.4121, 0.048, 0.4008], ["O", 0.5173, 0.6925, 0.8353], ["O", 0.3547, 0.3748, 0.6507], ["Si", 0.3662, 0.5828, 0.7284], ["N", 0.4473, 0.7007, 0.2639], ["O", 0.6957, 0.0229, 0.4901], ["O", 0.5494, 0.5623, 0.3188], ["Si", 0.0344, 0.7444, 0.6921], ["O", 0.2521, 0.6459, 0.3242], ["Si", 0.198, 0.3174, 0.559], ["N", 0.6022, 0.157, 0.325], ["Si", 0.8713, 0.847, 0.7515], ["N", 0.0319, 0.2199, 0.5353], ["N", 0.3525, 0.9014, 0.7529], ["Si", 0.8036, 0.8979, 0.6469], ["Si", 0.7103, 0.1191, 0.3554], ["O", 0.8083, 0.0751, 0.3267], ["Si", 0.4204, 0.3548, 0.4007], ["Si", 0.4348, 0.0422, 0.3375], ["O", 0.068, 0.4701, 0.5291], ["N", 0.5497, 0.0911, 0.5501], ["N", 0.189, 0.7693, 0.8183], ["Si", 0.183, 0.0339, 0.3017], ["N", 0.5344, 0.6393, 0.7411], ["N", 0.4193, 0.2726, 0.4536], ["N", 0.8117, 0.281, 0.5321], ["O", 0.026, 0.9794, 0.5232], ["N", 0.3195, 0.382, 0.5184], ["Si", 0.5902, 0.9083, 0.4511], ["Si", 0.7399, 0.6254, 0.5266], ["N", 0.6373, 0.808, 0.6345], ["N", 0.1572, 0.8587, 0.6457], ["Si", 0.5883, 0.7669, 0.6947], ["Si", 0.3526, 0.608, 0.8302], ["N", 0.102, 0.9465, 0.3525], ["O", 0.5905, 0.1291, 0.7319], ["N", 0.1997, 0.436, 0.6011], ["O", 0.0439, 0.6284, 0.9008], ["Si", 0.021, 0.0772, 0.5661], ["O", 0.1194, 0.6763, 0.719], ["O", 0.343, 0.0869, 0.3062], ["N", 0.963, 0.7361, 0.3966], ["N", 0.7009, 0.6198, 0.4003], ["N", 0.0437, 0.6957, 0.3153], ["N", 0.2631, 0.116, 0.6935], ["Si", 0.1248, 0.6253, 0.8528], ["Si", 0.1463, 0.6646, 0.358], ["N", 0.225, 0.7975, 0.3944], ["Si", 0.0953, 0.4975, 0.5883], ["O", 0.3156, 0.883, 0.5647], ["N", 0.6833, 0.326, 0.617], ["O", 0.2564, 0.0354, 0.7991], ["N", 0.1458, 0.1892, 0.7754], ["O", 0.4695, 0.5809, 0.5881], ["O", 0.0912, 0.2127, 0.6777], ["O", 0.5098, 0.3042, 0.5457], ["Si", 0.9061, 0.5489, 0.2857], ["Si", 0.9789, 0.3794, 0.3433], ["O", 0.6951, 0.1799, 0.8967], ["Si", 0.4474, 0.5497, 0.2752], ["N", 0.9363, 0.4308, 0.6116], ["O", 0.0644, 0.7795, 0.552], ["O", 0.8212, 0.3531, 0.7061], ["Si", 0.1024, 0.7659, 0.2568], ["O", 0.295, 0.4308, 0.2893], ["O", 0.9016, 0.6004, 0.6694], ["N", 0.4735, 0.0176, 0.8417], ["N", 0.8125, 0.2976, 0.3713], ["O", 0.2859, 0.2854, 0.367], ["N", 0.5494, 0.3225, 0.378], ["Si", 0.2019, 0.2975, 0.3217], ["O", 0.5164, 0.8206, 0.5531], ["Si", 0.5813, 0.7375, 0.58], ["O", 0.5565, 0.2793, 0.8448], ["N", 0.9671, 0.2537, 0.7611], ["Si", 0.9679, 0.3131, 0.5123], ["N", 0.1739, 0.91, 0.4631], ["O", 0.4186, 0.9042, 0.3131], ["Si", 0.8374, 0.6345, 0.4331], ["Si", 0.227, 0.2189, 0.6515], ["Si", 0.6057, 0.6518, 0.7965], ["N", 0.5946, 0.5364, 0.4908], ["Si", 0.6185, 0.1789, 0.8465], ["Si", 0.7874, 0.9552, 0.3689], ["N", 0.9972, 0.8316, 0.7302], ["O", 0.2422, 0.7671, 0.2446], ["O", 0.1726, 0.6543, 0.6021], ["Si", 0.5106, 0.2086, 0.4271], ["Si", 0.9601, 0.7914, 0.3398], ["Si", 0.1728, 0.7918, 0.5919], ["O", 0.4245, 0.9796, 0.6655], ["Si", 0.6739, 0.1499, 0.5077], ["O", 0.2603, 0.6224, 0.8721], ["O", 0.0211, 0.4799, 0.8241], ["N", 0.9099, 0.9956, 0.6087], ["N", 0.7515, 0.4845, 0.3148], ["O", 0.5629, 0.8873, 0.7166], ["O", 0.9368, 0.3144, 0.453], ["O", 0.648, 0.3774, 0.756], ["Si", 0.3474, 0.7596, 0.2852], ["N", 0.1786, 0.1777, 0.5929], ["Si", 0.708, 0.2771, 0.7475], ["Si", 0.3231, 0.9076, 0.4397], ["N", 0.7887, 0.5259, 0.5523], ["N", 0.8747, 0.723, 0.4862], ["N", 0.5036, 0.5027, 0.2262], ["Si", 0.0366, 0.8503, 0.5062], ["N", 0.6531, 0.2219, 0.4538], ["N", 0.6554, 0.982, 0.3943], ["Si", 0.2616, 0.1349, 0.7559], ["Si", 0.5309, 0.2127, 0.5863], ["Si", 0.7025, 0.6097, 0.3366], ["Si", 0.9839, 0.1343, 0.7984], ["O", 0.766, 0.7377, 0.7923], ["O", 0.7086, 0.736, 0.5535], ["O", 0.069, 0.3071, 0.3387], ["N", 0.3087, 0.6443, 0.7745], ["Si", 0.9273, 0.316, 0.8127], ["Si", 0.6707, 0.3268, 0.3416], ["Si", 0.2881, 0.3514, 0.7873], ["Si", 0.1025, 0.2831, 0.7283], ["Si", 0.1189, 0.8669, 0.4047], ["N", 0.9451, 0.4215, 0.2868], ["Si", 0.3539, 0.5126, 0.63], ["O", 0.5848, 0.7615, 0.4484], ["O", 0.9077, 0.9786, 0.7886], ["N", 0.3909, 0.6368, 0.6715], ["O", 0.3862, 0.1287, 0.614], ["N", 0.8223, 0.7506, 0.3093], ["Si", 0.4549, 0.9181, 0.5396], ["H", 0.6039, 0.5424, 0.2211], ["H", 0.5204, 0.7582, 0.2396], ["H", 0.997, 0.4148, 0.2582], ["H", 0.4547, 0.4821, 0.1941], ["H", 0.9639, 0.6341, 0.8952], ["H", 0.9388, 0.1822, 0.8829], ["H", 0.6398, 0.1307, 0.9241], ["H", 0.4981, 0.945, 0.8492]]}, "structure_after_r2scan": {"lattice_angstrom": [[11.424, 0.0, 0.0], [-5.712, 9.894, 0.0], [0.0, 0.0, 27.517]], "sites_fractional": [["W", 0.1534, 0.7156, 0.0601], ["Se", 0.8203, 0.3823, 0.9994], ["Se", 0.8204, 0.3828, 0.1212], ["W", 0.3201, 0.0488, 0.06], ["Se", 0.9866, 0.7168, 0.9999], ["Se", 0.9872, 0.7167, 0.1206], ["W", 0.1526, 0.2149, 0.0598], ["Se", 0.8198, 0.8825, 0.9995], ["Se", 0.8198, 0.8818, 0.1213], ["W", 0.3197, 0.5488, 0.0602], ["Se", 0.9857, 0.2152, 0.9994], ["Se", 0.987, 0.2156, 0.121], ["W", 0.4848, 0.8805, 0.0607], ["Se", 0.1533, 0.5485, 0.9996], ["Se", 0.1531, 0.549, 0.1211], ["W", 0.4866, 0.3819, 0.0598], ["Se", 0.1533, 0.0486, 0.9992], ["Se", 0.1536, 0.0493, 0.1208], ["W", 0.6534, 0.7159, 0.0602], ["Se", 0.3197, 0.3823, 0.9991], ["Se", 0.3186, 0.381, 0.12], ["W", 0.8204, 0.0485, 0.0606], ["Se", 0.4861, 0.7153, 0.9995], ["Se", 0.4864, 0.7146, 0.1212], ["W", 0.6535, 0.2164, 0.0605], ["Se", 0.3198, 0.8816, 0.9993], ["Se", 0.319, 0.8822, 0.1211], ["W", 0.8207, 0.5489, 0.06], ["Se", 0.487, 0.2153, 0.9992], ["Se", 0.4862, 0.2157, 0.1209], ["W", 0.9864, 0.883, 0.0603], ["Se", 0.6537, 0.5492, 0.9993], ["Se", 0.6545, 0.549, 0.1201], ["W", 0.9865, 0.3822, 0.0603], ["Se", 0.6519, 0.047, 0.0012], ["Se", 0.6528, 0.0486, 0.1211], ["N", 0.7811, 0.8513, 0.7064], ["Si", 0.4606, 0.3639, 0.5059], ["O", 0.4407, 0.4933, 0.4129], ["O", 0.3147, 0.4398, 0.833], ["O", 0.8349, 0.4782, 0.4376], ["O", 0.1242, 0.9074, 0.257], ["Si", 0.8163, 0.3296, 0.4341], ["N", 0.7626, 0.2492, 0.8049], ["O", 0.5852, 0.5044, 0.8197], ["N", 0.2624, 0.4107, 0.7369], ["Si", 0.5807, 0.6053, 0.4394], ["Si", 0.5552, 0.3615, 0.799], ["Si", 0.4938, 0.9679, 0.7165], ["N", 0.3982, 0.2843, 0.7761], ["Si", 0.3075, 0.0074, 0.657], ["Si", 0.2378, 0.7294, 0.7615], ["Si", 0.842, 0.432, 0.6566], ["O", 0.9638, 0.6279, 0.2333], ["Si", 0.8099, 0.3896, 0.5703], ["N", 0.9674, 0.2048, 0.8487], ["Si", 0.3279, 0.9332, 0.8098], ["O", 0.1581, 0.1485, 0.2903], ["O", 0.0511, 0.5026, 0.3778], ["N", 0.4398, 0.8838, 0.4748], ["N", 0.4134, 0.0367, 0.4005], ["O", 0.5222, 0.6863, 0.8358], ["O", 0.3594, 0.3672, 0.6493], ["Si", 0.3705, 0.5768, 0.7285], ["N", 0.4473, 0.6881, 0.2628], ["O", 0.6986, 0.0141, 0.4905], ["O", 0.5507, 0.555, 0.3194], ["Si", 0.0398, 0.7373, 0.6927], ["O", 0.2549, 0.6353, 0.3241], ["Si", 0.2, 0.3095, 0.5597], ["N", 0.6033, 0.1468, 0.3251], ["Si", 0.8763, 0.843, 0.7528], ["N", 0.0356, 0.2131, 0.5351], ["N", 0.3575, 0.8953, 0.7529], ["Si", 0.8084, 0.894, 0.6476], ["Si", 0.7115, 0.1091, 0.3552], ["O", 0.81, 0.0657, 0.3266], ["Si", 0.4214, 0.3448, 0.4007], ["Si", 0.436, 0.0308, 0.3372], ["O", 0.0704, 0.4628, 0.5286], ["N", 0.553, 0.0826, 0.5503], ["N", 0.1957, 0.7642, 0.8191], ["Si", 0.1849, 0.0238, 0.3015], ["N", 0.5397, 0.6346, 0.7412], ["N", 0.4211, 0.2625, 0.4538], ["N", 0.8145, 0.2736, 0.5317], ["O", 0.0262, 0.9696, 0.5229], ["N", 0.3236, 0.3722, 0.5193], ["Si", 0.593, 0.8996, 0.4513], ["Si", 0.741, 0.6186, 0.5265], ["N", 0.6437, 0.7974, 0.6347], ["N", 0.1612, 0.8514, 0.6463], ["Si", 0.5924, 0.7603, 0.695], ["Si", 0.3573, 0.6016, 0.8306], ["N", 0.1038, 0.9362, 0.3523], ["O", 0.5928, 0.1243, 0.7323], ["N", 0.2045, 0.4303, 0.6004], ["O", 0.0533, 0.6281, 0.9027], ["Si", 0.0227, 0.0688, 0.5653], ["O", 0.1232, 0.6689, 0.7199], ["O", 0.3448, 0.0764, 0.3058], ["N", 0.9637, 0.7275, 0.3968], ["N", 0.7019, 0.6095, 0.4003], ["N", 0.0462, 0.6854, 0.315], ["N", 0.2685, 0.109, 0.6938], ["Si", 0.1305, 0.6206, 0.8543], ["Si", 0.149, 0.6542, 0.3577], ["N", 0.225, 0.7858, 0.3947], ["Si", 0.0992, 0.4908, 0.5877], ["O", 0.3169, 0.8756, 0.5639], ["N", 0.6871, 0.3206, 0.6165], ["O", 0.2628, 0.029, 0.8001], ["N", 0.1524, 0.1829, 0.7755], ["O", 0.4729, 0.5732, 0.5873], ["O", 0.0974, 0.2065, 0.6778], ["O", 0.5163, 0.2968, 0.5452], ["Si", 0.9076, 0.5392, 0.2852], ["Si", 0.98, 0.3691, 0.343], ["O", 0.7053, 0.1798, 0.8959], ["Si", 0.4484, 0.5383, 0.2752], ["N", 0.9398, 0.4242, 0.6112], ["O", 0.0648, 0.7709, 0.5529], ["O", 0.826, 0.3451, 0.7054], ["Si", 0.1048, 0.756, 0.2564], ["O", 0.2956, 0.4202, 0.2896], ["O", 0.9071, 0.5944, 0.6694], ["N", 0.4808, 0.0123, 0.8423], ["N", 0.814, 0.2876, 0.371], ["O", 0.286, 0.2748, 0.3673], ["N", 0.5493, 0.3119, 0.3776], ["Si", 0.2027, 0.2869, 0.3218], ["O", 0.5187, 0.8134, 0.554], ["Si", 0.5845, 0.7303, 0.5801], ["O", 0.5634, 0.2742, 0.8442], ["N", 0.9755, 0.2503, 0.7617], ["Si", 0.9709, 0.3056, 0.5118], ["N", 0.1752, 0.899, 0.4633], ["O", 0.4215, 0.8929, 0.3133], ["Si", 0.8386, 0.6237, 0.4329], ["Si", 0.2321, 0.211, 0.6518], ["Si", 0.6104, 0.6465, 0.7969], ["N", 0.5967, 0.5272, 0.4907], ["Si", 0.6257, 0.1742, 0.8461], ["Si", 0.7907, 0.9483, 0.3693], ["N", 0.0006, 0.8239, 0.7311], ["O", 0.2447, 0.7578, 0.2447], ["O", 0.1758, 0.6471, 0.6018], ["Si", 0.5113, 0.1974, 0.4265], ["Si", 0.9624, 0.7808, 0.3394], ["Si", 0.1755, 0.7849, 0.5923], ["O", 0.4303, 0.9743, 0.665], ["Si", 0.6763, 0.1413, 0.5074], ["O", 0.2662, 0.6163, 0.8728], ["O", 0.0268, 0.4748, 0.8258], ["N", 0.9109, 0.9901, 0.608], ["N", 0.7525, 0.4744, 0.3143], ["O", 0.5695, 0.8834, 0.7154], ["O", 0.9381, 0.3042, 0.4527], ["O", 0.6564, 0.3746, 0.7556], ["Si", 0.3495, 0.7486, 0.2848], ["N", 0.18, 0.169, 0.5928], ["Si", 0.7138, 0.2717, 0.7477], ["Si", 0.3245, 0.8968, 0.4394], ["N", 0.7889, 0.519, 0.5543], ["N", 0.8772, 0.7114, 0.4866], ["N", 0.5034, 0.4864, 0.2274], ["Si", 0.0392, 0.8412, 0.5064], ["N", 0.6544, 0.2115, 0.4534], ["N", 0.6583, 0.9734, 0.3947], ["Si", 0.2679, 0.1279, 0.7568], ["Si", 0.5324, 0.2029, 0.5859], ["Si", 0.7038, 0.5998, 0.3363], ["Si", 0.9906, 0.1304, 0.7989], ["O", 0.7709, 0.7334, 0.7929], ["O", 0.7111, 0.7302, 0.5524], ["O", 0.0695, 0.2958, 0.339], ["N", 0.3129, 0.6372, 0.7749], ["Si", 0.9337, 0.3116, 0.8133], ["Si", 0.6705, 0.3164, 0.341], ["Si", 0.2953, 0.3453, 0.7872], ["Si", 0.1096, 0.277, 0.7287], ["Si", 0.1196, 0.8569, 0.4047], ["N", 0.9468, 0.4119, 0.2867], ["Si", 0.3591, 0.5061, 0.63], ["O", 0.5875, 0.7526, 0.4486], ["O", 0.9148, 0.9741, 0.7896], ["N", 0.396, 0.6303, 0.6714], ["O", 0.3881, 0.1215, 0.6137], ["N", 0.8248, 0.7379, 0.3088], ["Si", 0.4566, 0.9095, 0.5397], ["H", 0.6028, 0.5232, 0.2214], ["H", 0.5152, 0.7418, 0.2364], ["H", 0.9972, 0.4039, 0.2578], ["H", 0.4481, 0.4472, 0.197], ["H", 0.9865, 0.6545, 0.8977], ["H", 0.9376, 0.1719, 0.8828], ["H", 0.6523, 0.1242, 0.9227], ["H", 0.5045, 0.94, 0.8513]]}, "definitions": "The barrier for holes is the channel's valence edge less the insulator's, and that for electrons is the insulator's conduction edge less the channel's. By our own rule, the glass's valence edge passes over one filled level for every 20 anions, which in oxides usually puts it 0.2 to 0.7 eV under the highest, and with nitrogen can put it further. Its conduction edge passes over up to as many empty levels that are spread over fewer than ten atoms.", "run_times": ["r²SCAN and HSE06 on the channel in our DFT code, 2 runs (3 to 12 atoms): 24 to 45 s each on 16 vCPUs (AMD EPYC, Intel Xeon).", "melt, quench and vibrations of the glass with PET-MAD, 6 runs (125 atoms): 1,807 to 3,124 s each on 4 vCPUs (AMD EPYC).", "r²SCAN relaxation of the glass in our DFT code, 5 runs (125 atoms): 89 to 434 s each on 16 vCPUs (AMD EPYC).", "levels of the glass in our DFT code, once with HSE06 and twice with dielectric-dependent PBE0, 5 runs (125 atoms): 281 to 481 s each on 16 vCPUs (AMD EPYC, Intel Xeon).", "r²SCAN relaxation of the glass in our DFT code, with no result: 279 s on 16 vCPUs (AMD EPYC).", "melt and quench of the film with PET-MAD, 16 runs (162 atoms): 1,185 to 2,936 s each on 4 vCPUs (AMD EPYC, Intel Xeon).", "relaxation of the sheet on the film with PET-MAD and D3, 16 runs (198 atoms): 242 to 964 s each on 4 vCPUs (AMD EPYC, Intel Xeon).", "r²SCAN+rVV10 relaxation of the stack in our DFT code, 16 runs (198 atoms): 96 to 207 s each on 16 vCPUs (AMD EPYC, Intel Xeon)."]}